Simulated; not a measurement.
{"material": "GaSe-type Ga₂SSe (Se–Ga–Ga–S from the bottom) on HfS₂, parallel", "series": ["One layer on HfS₂, parallel, on a common lattice: the upper layer changes", "GaSe-type Ga₂SSe (Se–Ga–Ga–S from the bottom) on one layer, parallel, on a common lattice: the lower layer changes"], "method": "Plane-wave PAW DFT in VASP, with static nuclei and a dipole correction, for a free-standing stack. It's relaxed in r²SCAN+rVV10 at 480 eV and 12×12 k-points, and again in each of rev-vdW-DF2, optB86b-vdW and LDA, on that method's own lattice. The layers are strained to one lattice, at which their tensions cancel, so there is no moiré. HSE06-D3(BJ) gives single points on the r²SCAN+rVV10 structures, at 350 eV and 9×9 k-points. Levels are generalised Kohn–Sham ones, on the mesh and the lines of symmetry, or for HSE06 on its mesh and at the main method's edges and valleys. Spin–orbit coupling is left out unless it's named, and starts with spin were tried in r²SCAN+rVV10. Each layer's type of structure is assumed, and it may never have been made in that form. The whole upper layer is shifted along the cell's long diagonal, and at each shift only its mean place in the plane is held. Each stacking keeps its symmetry, which in the hollows is threefold. Barriers and stresses are read from a Fourier series through those energies and slopes. Real bilayers switch by moving their walls, so the barrier gives no coercive field. The FFT grids are set by hand, so that compared runs share them, and VASP warns wherever one is under its accurate size.", "definitions": "In the eclipsed stacking the facing anions lie over each other, and the hollow ones are a third and two thirds of the cell's long diagonal from it. A stacking's letters are its planes' sites from the bottom, with capitals for the anions and a space between layers. Two layers are parallel if the sites run the same way from the first plane of each to its second. The binding energy is against the layers alone on the same lattice, per area of one interface, and a spacing is between the facing planes of atoms. The potential's step is the electrostatic potential in the vacuum above less that below, and so is positive where the dipole points up. An electron's vacuum level is that much higher below than above. The polarisation is the dipole per area, which is ε₀ times the step. The moved electrons are those that cross the middle of a gap as the layers are put together.", "known_errors": ["Against measurements, r²SCAN+rVV10's mean absolute error, as a share of their mean, is 16% for the steps of BN's and four dichalcogenides' parallel stacks of 2 to 6 layers (chiefly Wang et al., arXiv:2108.07659, and Cao et al., arXiv:2407.20303; 14 values, mostly too low; 18% in changes between like cases, with 13 of 16 the right way; mark met); 2.8% for a BN bilayer's steps up to 1.7 GPa (arXiv:2609.30491; 5 values, mostly too high; 13% in changes between like cases, with 10 of 10 the right way; mark met); 6% for the splittings at K between the layers of WSe₂ (2 values; 36% in changes between like cases, with 1 of 1 the right way; mark met); 7% for bilayers' shear modes (10 values, mostly too low; 29% in changes between like cases, with 4 of 4 the right way; mark met); 6% for their breathing modes (7 values, mostly too low; 48% in changes between like cases, with 5 of 5 the right way; mark met); 51% for a shear wall's width in WS₂ (Weston et al., arXiv:1911.12664, who don't define it; 1 value, too high; mark missed); 0.3% for hexagonal layers' lattice constants, against their bulk crystals' (11 values, mostly too high; 2.2% in changes between like cases, with 53 of 53 the right way; mark met); 1.6% for the distances between layers' middles, against their bulk crystals' (13 values, mostly too high; 3.4% in changes between like cases, with 67 of 67 the right way; mark met). The marks are our own, and were set beforehand.", "Barriers and binding energies weren't checked against measurements. In an early sample of these bilayers, the bridge's energy differs from the RPA's by 6% (40 cases, and 30% at worst) in r²SCAN+rVV10, and by 77% (40 cases, mostly above, and 124% at worst) in HSE06-D3(BJ). Neither the RPA nor HSE06-D3(BJ) has its own spacings, on which that energy depends steeply.", "The LDA has no long-range dispersion. Its binding energies in an early sample of bilayers differ from r²SCAN+rVV10's by 34% (144 cases, mostly below, and 50% at worst).", "In an early sample, Quantum ESPRESSO differs from VASP by 7% (47 cases, mostly below, and at worst −9.9 against +1.9 mV) in the step, and 11% (56 cases, mostly below, and 18% at worst) in the bridge's energy. Each such percentage is the sum of the differences' sizes over the sum of the values'. A later case can differ by more than the sample's worst.", "A Janus layer's own step differs between the codes through Quantum ESPRESSO's potentials, which were made for PBE. In one MoSSe layer its step is 11% under VASP's with PseudoDojo's and 5% over with SG15's, while harder potentials move VASP's by under 2%.", "Band edges and gaps weren't checked against measurements. These methods' gaps, HSE06's included, are usually under a free layer's quasiparticle gap."], "layers_from_the_bottom": [{"layer": "HfS₂", "structure": "octahedral (T)", "r²SCAN+rVV10": {"own_lattice_constant_A": 3.627, "strain_percent": 0.52, "size_of_its_own_step_V": 0.0}}, {"layer": "GaSe-type Ga₂SSe (Se–Ga–Ga–S from the bottom)", "structure": "of GaSe's type", "r²SCAN+rVV10": {"own_lattice_constant_A": 3.664, "strain_percent": -0.5, "size_of_its_own_step_V": 0.215}}], "symmetry": "The two hollow stackings aren't related by symmetry, so they can differ in energy, and their dipoles needn't be opposite.", "lattice_constant_A": {"r²SCAN+rVV10": 3.646, "rev-vdW-DF2": 3.654, "optB86b-vdW": 3.648, "LDA": 3.593}, "binding_energy_in_the_lower_hollow_meV_per_A2": {"r²SCAN+rVV10": 16.28, "LDA": 10.94}, "stackings": {"first hollow": {"sites": "AbC AbbA", "spacing_A": {"r²SCAN+rVV10": 3.163, "rev-vdW-DF2": 3.077, "optB86b-vdW": 3.079, "LDA": 2.928}, "potential's_step_mV": {"r²SCAN+rVV10": -170.7, "rev-vdW-DF2": -197.0, "optB86b-vdW": -196.7, "LDA": -117.3, "HSE06-D3(BJ)": -202.5}, "upward_force_left_on_the_upper_layer_eV_per_A_per_cell": {"HSE06-D3(BJ)": -0.094}, "electrons_moved_up_1e12_per_cm2": {"r²SCAN+rVV10": [-1.09]}, "shear_mode_of_rigid_layers_per_cm": {"r²SCAN+rVV10": 14.9, "rev-vdW-DF2": 15.3, "optB86b-vdW": 15.4, "LDA": 16.7}, "breathing_mode_of_rigid_layers_per_cm": {"r²SCAN+rVV10": 28.6, "rev-vdW-DF2": 29.5, "optB86b-vdW": 29.5, "LDA": 31.1}, "gap_eV": {"r²SCAN+rVV10": 1.028, "rev-vdW-DF2": 0.764, "rev-vdW-DF2 with spin–orbit coupling": 0.693, "optB86b-vdW": 0.771, "LDA": 0.631, "HSE06": 1.469}, "valence_and_conduction_edges_against_the_vacuum_above_eV": {"r²SCAN+rVV10": [-6.301, -5.273], "rev-vdW-DF2": [-6.274, -5.51], "rev-vdW-DF2 with spin–orbit coupling": [-6.208, -5.515], "optB86b-vdW": [-6.245, -5.474], "LDA": [-6.18, -5.549], "HSE06": [-6.588, -5.119]}, "their_places": {"r²SCAN+rVV10": ["0.21 of the way from Γ to K, with 10% and 90% on the layers from the bottom", "M, with 99% and 1% on the layers from the bottom"], "rev-vdW-DF2 with spin–orbit coupling": ["Γ, with 1% and 99% on the layers from the bottom", "M, with 99% and 1% on the layers from the bottom"], "HSE06": ["0.21 of the way from Γ to K, with 10% and 90% on the layers from the bottom", "M, with 99% and 1% on the layers from the bottom"]}}, "second hollow": {"sites": "AbC BccB", "energy_over_the_first_hollow_meV_per_cell": {"r²SCAN+rVV10": 8.52, "optB86b-vdW": 12.22, "LDA": 16.83, "HSE06-D3(BJ)": 15.44}, "spacing_A": {"r²SCAN+rVV10": 3.241, "rev-vdW-DF2": 3.168, "optB86b-vdW": 3.171, "LDA": 3.054}, "potential's_step_mV": {"r²SCAN+rVV10": -189.6, "rev-vdW-DF2": -215.9, "optB86b-vdW": -217.6, "LDA": -154.6, "HSE06-D3(BJ)": -211.1}, "upward_force_left_on_the_upper_layer_eV_per_A_per_cell": {"HSE06-D3(BJ)": -0.093}, "electrons_moved_up_1e12_per_cm2": {"r²SCAN+rVV10": [-0.86]}, "shear_mode_of_rigid_layers_per_cm": {"r²SCAN+rVV10": 12.1, "rev-vdW-DF2": 11.8, "optB86b-vdW": 11.8, "LDA": 11.4}, "breathing_mode_of_rigid_layers_per_cm": {"r²SCAN+rVV10": 28.5, "rev-vdW-DF2": 29.1, "optB86b-vdW": 29.0, "LDA": 29.4}, "gap_eV": {"r²SCAN+rVV10": 1.036, "rev-vdW-DF2": 0.779, "rev-vdW-DF2 with spin–orbit coupling": 0.674, "optB86b-vdW": 0.785, "LDA": 0.658, "HSE06": 1.487}, "valence_and_conduction_edges_against_the_vacuum_above_eV": {"r²SCAN+rVV10": [-6.32, -5.284], "rev-vdW-DF2": [-6.297, -5.518], "rev-vdW-DF2 with spin–orbit coupling": [-6.197, -5.523], "optB86b-vdW": [-6.269, -5.484], "LDA": [-6.225, -5.567], "HSE06": [-6.607, -5.12]}, "their_places": {"r²SCAN+rVV10": ["0.21 of the way from Γ to K, with 9% and 91% on the layers from the bottom", "M, with 99% and 1% on the layers from the bottom"], "rev-vdW-DF2 with spin–orbit coupling": ["Γ, with 1% and 99% on the layers from the bottom", "M, with 99% and 1% on the layers from the bottom"], "HSE06": ["0.21 of the way from Γ to K, with 9% and 91% on the layers from the bottom", "M, with 100% and 0% on the layers from the bottom"]}}, "bridge": {"sites": "midway between the hollows", "energy_over_the_first_hollow_meV_per_cell": {"r²SCAN+rVV10": 16.58, "LDA": 21.12, "HSE06-D3(BJ)": 26.54}, "spacing_A": {"r²SCAN+rVV10": 3.294, "LDA": 3.092}, "potential's_step_mV": {"r²SCAN+rVV10": -167.9, "LDA": -113.1, "HSE06-D3(BJ)": -196.0}, "upward_force_left_on_the_upper_layer_eV_per_A_per_cell": {"HSE06-D3(BJ)": -0.091}}, "eclipsed": {"sites": "AbC CaaC", "energy_over_the_first_hollow_meV_per_cell": {"r²SCAN+rVV10": 66.52, "optB86b-vdW": 68.79, "LDA": 61.84, "HSE06-D3(BJ)": 105.23}, "spacing_A": {"r²SCAN+rVV10": 3.747, "rev-vdW-DF2": 3.649, "optB86b-vdW": 3.647, "LDA": 3.562}, "potential's_step_mV": {"r²SCAN+rVV10": -125.6, "rev-vdW-DF2": -133.9, "optB86b-vdW": -137.2, "LDA": -43.3, "HSE06-D3(BJ)": -157.5}, "upward_force_left_on_the_upper_layer_eV_per_A_per_cell": {"HSE06-D3(BJ)": -0.085}}}, "sliding_between_the_hollows": {"change_in_the_step_from_the_first_to_the_second_mV": {"r²SCAN+rVV10": -18.9, "rev-vdW-DF2": -18.9, "optB86b-vdW": -21.0, "LDA": -37.2, "HSE06-D3(BJ)": -8.6}, "half_the_change_in_polarisation_pC_per_m": {"r²SCAN+rVV10": 0.084, "rev-vdW-DF2": 0.084, "optB86b-vdW": 0.093, "LDA": 0.165, "HSE06-D3(BJ)": 0.038}, "methods_agree_on_that_change's_sign": "yes", "methods_agree_on_the_lower_hollow": "yes", "barrier_from_the_lower_hollow_meV_per_cell": {"r²SCAN+rVV10": 16.8, "LDA": 22.18}, "barrier_from_the_lower_hollow_meV_per_A2": {"r²SCAN+rVV10": 1.459, "LDA": 1.984}, "barrier_from_the_higher_hollow_meV_per_cell": {"r²SCAN+rVV10": 8.28, "LDA": 5.35}, "largest_shear_stress_out_of_the_lower_hollow_MPa": {"r²SCAN+rVV10": 334.0, "optB86b-vdW": 357.0, "LDA": 418.0}}, "r²SCAN+rVV10_along_the_long_diagonal": {"shift_from_the_eclipsed_stacking_A": [0.0, 1.052, 2.105, 2.631, 3.157, 3.684, 4.21, 5.262], "energy_meV_per_cell": [66.52, 41.47, 0.0, 8.6, 16.58, 13.81, 8.52, 42.52], "spacing_A": [3.747, 3.498, 3.163, 3.226, 3.294, 3.277, 3.241, 3.513], "potential's_step_mV": [-125.6, -135.8, -170.7, -165.2, -167.9, -180.7, -189.6, -144.4]}, "r²SCAN+rVV10_structure_in_the_first_hollow": {"cell_A": [[3.1575, -1.823, 0.0], [3.1575, 1.823, 0.0], [0.0, 0.0, 25.0]], "fractional_positions": {"S": "0.0000 0.0000 0.2852; 0.6667 0.6667 0.3996; 0.0000 0.0000 0.7137", "Hf": "0.3333 0.3333 0.3424", "Se": "0.0000 0.0000 0.5262", "Ga": "0.3333 0.3333 0.5745; 0.3333 0.3333 0.6719"}}, "run_times": ["r²SCAN+rVV10 relaxation in VASP, 8 runs (3 to 4 atoms): 53 to 804 s each on 8 vCPUs (AMD EPYC, Intel Xeon).", "r²SCAN+rVV10 relaxation in VASP, 12 runs (3 to 7 atoms): 103 to 1,225 s each on 16 vCPUs (AMD EPYC, Intel Xeon).", "r²SCAN+rVV10 single point and bands in VASP, 2 runs (7 atoms): 292 to 377 s each on 32 vCPUs (AMD EPYC, Intel Xeon).", "r²SCAN+rVV10 single points in VASP, 2 runs (7 atoms): 806 to 825 s each on 16 vCPUs (AMD EPYC, Intel Xeon).", "rev-vdW-DF2 relaxation in VASP, 13 runs (3 to 7 atoms): 38 to 624 s each on 8 vCPUs (AMD EPYC, Intel Xeon).", "rev-vdW-DF2 relaxation in VASP, 5 runs (7 atoms): 308 to 592 s each on 16 vCPUs (AMD EPYC, Intel Xeon).", "rev-vdW-DF2 single point and bands in VASP, 2 runs (7 atoms): 191 to 248 s each on 16 vCPUs (AMD EPYC, Intel Xeon).", "rev-vdW-DF2 single point and bands with spin–orbit coupling in VASP, 2 runs (7 atoms): 817 to 862 s each on 32 vCPUs (AMD EPYC, Intel Xeon).", "rev-vdW-DF2 single points in VASP, 2 runs (7 atoms): 780 to 869 s each on 8 vCPUs (AMD EPYC).", "optB86b-vdW relaxation in VASP, 13 runs (3 to 7 atoms): 37 to 526 s each on 8 vCPUs (AMD EPYC, Intel Xeon).", "optB86b-vdW relaxation in VASP, 5 runs (7 atoms): 358 to 502 s each on 16 vCPUs (AMD EPYC, Intel Xeon).", "optB86b-vdW single point and bands in VASP, 2 runs (7 atoms): 268 to 282 s each on 16 vCPUs (AMD EPYC).", "optB86b-vdW single points in VASP, 2 runs (7 atoms): 693 to 696 s each on 8 vCPUs (AMD EPYC).", "LDA relaxation in VASP, 13 runs (3 to 7 atoms): 29 to 398 s each on 8 vCPUs (AMD EPYC, Intel Xeon).", "LDA relaxation in VASP, 5 runs (7 atoms): 309 to 670 s each on 16 vCPUs (AMD EPYC, Intel Xeon).", "LDA single point and bands in VASP, 2 runs (7 atoms): 197 to 245 s each on 16 vCPUs (AMD EPYC).", "LDA single points in VASP, 2 runs (7 atoms): 277 to 544 s each on 8 vCPUs (AMD EPYC, Intel Xeon).", "HSE06-D3(BJ) single point in VASP, 4 runs (7 atoms): 1,377 to 1,924 s each on 32 vCPUs (AMD EPYC, Intel Xeon).", "r²SCAN+rVV10 single points with spin in VASP, 2 runs (7 atoms): 732 to 1,417 s each on 16 vCPUs (AMD EPYC, Intel Xeon).", "r²SCAN+rVV10 single points of the layers, together and alone, in VASP, 2 runs (7 atoms): 373 to 399 s each on 16 vCPUs (Intel Xeon).", "r²SCAN+rVV10 relaxation in VASP (7 atoms): 492 s on 32 vCPUs (AMD EPYC)."]}